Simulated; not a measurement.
{"formula": "ScNi3Ga2", "space_group": "P6/mmm", "property": "Bader charges", "method": {"name": "r²SCAN, with Bader's analysis of the density", "program": "our DFT code", "known_error": "In our tests on over 100 crystals, our DFT code's and VASP's mean charges of an element differed by 0.01 e in the median, and by about 0.3 e at most, in perchlorates, where our DFT code's match a calculation with all the electrons."}, "notes": ["A Bader charge is not an oxidation state: in a salt it's usually smaller, and in an alloy it also counts how the atoms share the space.", "Our own script averages the atoms' charges, and gives any maximum of the density on a bond between two like atoms of a non-metal or metalloid to those atoms.", "Electrons between the atoms, as in an electride, count as an atom's unless the density has a maximum there."], "caution": "The crystal's structure or ground state is in some doubt; see the notes after the results.", "structure": {"cell": {"a": 5.024, "c": 3.791}, "sites": [["Sc", "1a", 0, 0, 0], ["Ni", "3g", 0.5, 0, 0.5], ["Ga", "2c", "1/3", "2/3", 0]], "relaxed_in": "r²SCAN", "starting_structure": "a calculated one from the Alexandria database"}, "values": {"mean_charges_e": {"Sc": 1.64, "Ni": -0.52, "Ga": -0.03}, "mean_basin_volumes_Å3": {"Sc": 11.7, "Ni": 14.6, "Ga": 13.8}}, "ground_state": {"method": "r²SCAN", "program": "our DFT code", "energy_above_hull_meV_per_atom": 53, "magnetic_order": "none"}, "notes_on_the_results": {"notes": ["The remaining notes are on the crystal's structure and ground state.", "The crystal lies 53 meV per atom above another structure of this formula, one from OQMD in space group P6_3/mmc."]}, "run_times": {"this_property": ["Our DFT code, r²SCAN single point with Bader charges (6 atoms, 1,300 k-points): 19 s on 4 vCPUs (Intel Xeon)."]}}